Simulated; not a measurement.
{"formula": "ScCm2TaO7", "space_group": "Imma", "property": "band gap", "method": {"name": "HSE06, without phonons or spin–orbit coupling, but for the values that name the coupling", "program": "dft", "known_error": "We have no test on such magnets, and in our tests on four magnetic dioxides of actinides HSE06 missed the measured gap by 0.3 eV on average."}, "notes": ["HSE06's band edges were sought on its k-mesh, at points where the ground state's bands lie at or near their edges, and where its own levels pointed to a narrower gap. So a place that symmetry doesn't fix is usually taken from those bands, and is only rough.", "That is with the moments along c, and is only an estimate, since a magnet's band edges may be other states in the two methods.", "Coordinates of k are in the reciprocal axes of the conventional cell.", "The remaining notes are on the crystal's structure and ground state.", "Nearly all the compounds of Cm from which the hull is built are copies of like elements' compounds, so a missing competing phase is likelier than usual.", "r²SCAN can choose the wrong magnetic order, or give one to a crystal that really has none."], "values": {"band_gap_eV": 4.31, "gap_type": "indirect", "valence_top_at": "near k = (0.4, 0.6, 0.2)", "conduction_bottom_at": "Γ", "least_direct_gap_eV": 4.45, "least_direct_gap_at": "Γ", "band_gap_with_spin_orbit_eV": 3.96}, "structure": {"cell": {"a": 7.402, "b": 7.503, "c": 10.527}, "sites": [["Sc", "4c", 0.25, 0.25, 0.25], ["Cm", "4a", 0, 0, 0], ["Cm", "4d", 0.25, 0.25, 0.75], ["Ta", "4b", 0, 0, 0.5], ["O", "4e", 0, 0.25, 0.1554], ["O", "4e", 0, 0.25, 0.5646], ["O", "4e", 0, 0.25, 0.8717], ["O", "16j", 0.1967, 0.034, 0.3752]], "relaxed_in": "r²SCAN", "starting_structure": "a guess, made by putting other elements into another crystal's structure, with its cell estimated from like compounds, by learned potentials and a fit to DFT's volumes"}, "ground_state": {"method": "r²SCAN", "program": "dft", "energy_above_hull_meV_per_atom": 11, "band_gap_eV": 3.02, "band_gap_with_spin_orbit_eV": 2.67, "magnetic_order": "antiferromagnetic"}, "notes_on_the_results": {"notes": ["The gap with spin–orbit coupling is HSE06's, less the 0.35 eV that the coupling takes from the gap in r²SCAN on this structure."]}, "run_times": {"this_property": ["HSE06 single point with band energies (22 atoms, 16 k-points, bands at 4 k-points, spin-polarised): 4.2 min on 16 vCPUs (Intel Xeon)."]}}